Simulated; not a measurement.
{"formula": "BaNb4O6", "space_group": "P4/mmm", "property": "shifts of the vibrations at Γ with pressure", "method": {"name": "harmonic modes at Γ, from force constants by perturbation theory in r²SCAN, in cells with 2% less and more volume, with the shape and atoms relaxed", "program": "The DFT code, with our own scripts for the modes and their slopes", "known_error": "In our only test on a metal, Sb, the slope was nearly twice the measured one, while in 14 insulators without moments, half of 62 measured slopes, all under 10 cm⁻¹ per GPa, were met within 0.4."}, "notes": ["A Grüneisen parameter is −d ln ν/d ln V, and a slope is that times the frequency over the bulk modulus, both at zero pressure and 0 K.", "In our tests, two codes' Grüneisen parameters differed by up to 0.15 for lines above 170 cm⁻¹, and mostly by up to 0.4 for those from 90 to 150, and none under 90 was compared. For a line near 90 cm⁻¹ that pressure softens fast, they were −5.9 and −4.4.", "The k-points can move a metal's low modes far: in our tests a denser mesh raised one by half in one metal, and made a large imaginary one real in another."], "caution": "Some of these results are doubtful; see the notes after them.", "structure": {"cell": {"a": 4.192, "c": 8.215}, "sites": [["Ba", "1a", 0, 0, 0], ["Nb", "2e", 0, 0.5, 0.5], ["Nb", "2h", 0.5, 0.5, 0.2536], ["O", "1b", 0, 0, 0.5], ["O", "1c", 0.5, 0.5, 0], ["O", "4i", 0, 0.5, 0.243]], "relaxed_in": "r²SCAN", "starting_structure": "a calculated one from the Materials Project"}, "values": {"highest_mode_slope_cm-1_per_GPa": 2.5, "highest_mode_gruneisen_parameter": 0.88, "least_gruneisen_parameter_of_modes_from_50_cm-1": -0.59, "modes": [{"frequency_cm-1": 162, "symmetry": "Eg", "allowed_in": "Raman", "gruneisen_parameter": 1.1, "slope_cm-1_per_GPa": 0.8, "kinetic_energy_and_motion": "Nb 84%, O 16%"}, {"frequency_cm-1": 257, "symmetry": "A1g", "allowed_in": "Raman", "gruneisen_parameter": 1.93, "slope_cm-1_per_GPa": 2.5, "kinetic_energy_and_motion": "Nb 93%"}, {"frequency_cm-1": 315, "symmetry": "Eg", "allowed_in": "Raman", "gruneisen_parameter": 0.87, "slope_cm-1_per_GPa": 1.4, "kinetic_energy_and_motion": "O 88%"}, {"frequency_cm-1": 329, "symmetry": "A2u", "allowed_in": "infrared", "gruneisen_parameter": -0.59, "slope_cm-1_per_GPa": -1.0, "kinetic_energy_and_motion": "O 94%"}, {"frequency_cm-1": 465, "symmetry": "Eg", "allowed_in": "Raman", "gruneisen_parameter": 2.49, "slope_cm-1_per_GPa": 5.8, "kinetic_energy_and_motion": "O 97%; stretches Nb–O"}, {"frequency_cm-1": 480, "symmetry": "Eu", "allowed_in": "infrared", "gruneisen_parameter": 2.44, "slope_cm-1_per_GPa": 5.9, "kinetic_energy_and_motion": "O 96%; stretches Nb–O"}, {"frequency_cm-1": 502, "symmetry": "B1g", "allowed_in": "Raman", "gruneisen_parameter": 0.99, "slope_cm-1_per_GPa": 2.5, "kinetic_energy_and_motion": "O 100%; stretches Nb–O"}, {"frequency_cm-1": 531, "symmetry": "Eu", "allowed_in": "infrared", "gruneisen_parameter": 2.06, "slope_cm-1_per_GPa": 5.5, "kinetic_energy_and_motion": "O 93%; stretches Nb–O"}, {"frequency_cm-1": 543, "symmetry": "A2u", "allowed_in": "infrared", "gruneisen_parameter": 3.01, "slope_cm-1_per_GPa": 8.2, "kinetic_energy_and_motion": "O 99%; stretches Nb–O"}, {"frequency_cm-1": 556, "symmetry": "A1g", "allowed_in": "Raman", "gruneisen_parameter": 0.88, "slope_cm-1_per_GPa": 2.5, "kinetic_energy_and_motion": "O 93%; stretches Nb–O"}], "other_modes_as_cm-1_and_gruneisen_parameter": [[95, 3.5], [122, 3.0], [166, 2.1], [185, 1.43], [197, 0.83], [238, 1.62], [263, 1.02], [315, 0.65], [462, 1.22], [466, 1.61]], "bulk_modulus_GPa": 199, "percent_change_of_axes_for_1_percent_of_volume": {"a": 0.28, "c": 0.45}}, "ground_state": {"method": "r²SCAN", "program": "dft", "energy_above_hull_meV_per_atom": 0, "magnetic_order": "none"}, "notes_on_the_results": {"notes": ["If it's really a metal, free electrons largely hide the infrared lines.", "A separate calculation of its harmonic spectrum, by frozen waves, found no imaginary mode at its own wavevectors."]}, "run_times": {"this_property": ["r²SCAN relaxation in a fixed cell, 5 runs (11 atoms, 576 k-points): from 10 s (3 steps) to 19 s (4 steps) on 16 vCPUs (AMD EPYC), summing to 77 s.", "r²SCAN DFPT Γ-point phonons with their ground state, 3 runs (11 atoms, 576 k-points): 5.1 to 14 min each on 16 vCPUs (AMD EPYC), summing to 25 min.", "Together these used 7.0 vCPU-hours."]}}